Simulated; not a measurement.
{"formula": "MgCdIn4S8", "space_group": "R3m", "property": "orbital make-up of the electronic states", "method": {"name": "r²SCAN, with Löwdin's projections of the states", "program": "our DFT code", "known_error": "In our tests on 61 crystals, our DFT code and VASP agreed within 0.05 eV on a centre and 1 point on a share nine times in ten, but another choice of orbitals often changes a share by 10 to 60% of itself, and typically moves a centre by 0.1 eV, or by 0.3 for an early metal's d and 0.7 for a metal's p."}, "notes": ["Our DFT code projects the states on free atoms' orbitals, made orthogonal by Löwdin's method, and our own script averages over energy, so counts and shares are approximate.", "A shell's centre is the mean energy of the middle 80% of its filled states, over all its element's atoms, and its marks are the means around their 10% and 90% points. Its count includes its share of the bonds, so a formally empty shell has one too.", "In our tests against measurement (in arXiv:1505.05245 and arXiv:2007.11150), r²SCAN put the d states of Zn and Cd 1.6 to 3.2 eV too high.", "Energies are from the valence-band top, and states are counted down to −17 eV. A shell may have gaps between its marks, so its centre is a mean and needn't be a level. Weight in a distant band can pull a mark far out, and the centre too.", "The shares of the highest filled and the lowest empty state are means over any states that are degenerate with them. Those within 0.3 eV can differ, since a flatter band nearby can outweigh that state.", "The rest of the states lies in shells that aren't named, such as most elements' outer s, or in no orbital, as between the atoms. Most metals' empty p shells aren't projected on, so their neighbours' counts and shares take in part of that weight.", "These states are calculated without spin–orbit coupling, which would split In 5p.", "The remaining notes are on the crystal's structure and ground state.", "The gap in r²SCAN is typically 20 to 30% too narrow, by our tests."], "values": {"filled_shells": {"Cd 4d": {"electrons_per_atom": 10.0, "centre_eV": -7.42, "lower_mark_eV": -7.6, "upper_mark_eV": -7.0}, "In 5s": {"electrons_per_atom": 0.9, "centre_eV": -5.81, "lower_mark_eV": -12.4, "upper_mark_eV": -3.4}, "In 5p": {"electrons_per_atom": 1.5, "centre_eV": null, "lower_mark_eV": null, "upper_mark_eV": -1.4}, "S 3p": {"electrons_per_atom": 4.8, "centre_eV": -1.88, "lower_mark_eV": -4.6, "upper_mark_eV": -0.3}}, "shares_within_0.3_eV_of_the_valence_band_top_percent": {"S 3p": 96, "Cd 4d": 1, "In 5p": 1, "the rest": 2}, "shares_within_0.3_eV_of_the_conduction_band_bottom_percent": {"In 5s": 50, "S 3p": 17, "In 5p": 8, "the rest": 26}, "shares_of_the_highest_filled_state_percent": {"S 3p": 96, "Cd 4d": 1, "the rest": 2}, "shares_of_the_lowest_empty_state_percent": {"In 5s": 54, "S 3p": 10, "In 5p": 6, "the rest": 30}}, "structure": {"cell": {"a": 7.692, "c": 18.664}, "sites": [["Mg", "3a", 0, 0, 0], ["Cd", "3a", 0, 0, 0.3787], ["In", "3a", 0, 0, 0.6176], ["In", "9b", 0.1711, 0.8289, 0.8295], ["S", "3a", 0, 0, 0.2412], ["S", "3a", 0, 0, 0.7536], ["S", "9b", 0.1528, 0.8472, 0.0829], ["S", "9b", 0.1797, 0.8203, 0.5783]], "relaxed_in": "r²SCAN", "starting_structure": "a calculated one from the Alexandria database"}, "ground_state": {"method": "r²SCAN", "program": "our DFT code", "energy_above_hull_meV_per_atom": 10, "magnetic_order": "none"}, "notes_on_the_results": {"notes": ["Part of In 5p lies far down, among the s bands, which pull its lower mark down to −12.4 eV, and can pull its centre too, which comes out at −5.69 eV, so neither is given as a value."]}, "run_times": {"this_property": ["Our DFT code, r²SCAN single point with density of states (14 atoms, 4×4×4 k-mesh, 9×9×9 k-mesh for the density of states): 46 s on 16 vCPUs (Intel Xeon)."]}}